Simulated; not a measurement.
{"formula": "C12H10Cu2N4O8", "space_group": "P2_1/c", "property": "one free layer's structure and bands, and the energy to peel it off the crystal", "method": {"name": "r²SCAN+rVV10, with HSE06 for the gap that is marked so", "program": "dft", "known_error": "Layers with moments or a Hubbard U are all but untested against measurement, and in our tests of r²SCAN+rVV10 on others its exfoliation energies lay within the wide scatter of measurements for three crystals and 35% under the one measurement for a fourth, the gaps of 11 monolayers were on average a fifth narrower than tunnelling spectra give on a substrate (which itself narrows them), and the ionisation energies of three dichalcogenides were within 0.15 eV of the usual values on a substrate, so that with the narrow gaps their affinities came out 0.4 to 0.6 eV too large, while wide-gap BN's ionisation energy was 1.5 eV too small. Those tests were all without HSE06."}, "notes": ["X lies along the layer's a, and Y along its b.", "The layer's values leave out spin–orbit coupling.", "The free layer keeps the order of spins that it has within the crystal, and no other was tried.", "The shortest contact between the crystal's layers is O–H.", "The layer was relaxed with about 14 Å of vacuum between its images, keeping its symmetry, and wasn't tested for distortions or unstable vibrations. Its cell is converged to about 0.3% by its stress, with any steps made between relaxations in fixed cells.", "The space group and the ground state are the bulk crystal's, as are the sizes of the errors in the later notes, though their warnings about the method hold for the layer too.", "The remaining notes are on the crystal's structure and ground state.", "r²SCAN binds monovalent Cu in oxides too weakly against divalent Cu and the metal, by about 0.1 eV for each Cu atom in our test against measurement. So it makes Cu₂O unstable against CuO and Cu, though the real one is stable.", "Without a U, the gap in r²SCAN+rVV10 of a compound with moments on an open d shell can be several times too narrow.", "r²SCAN+rVV10 can choose the wrong magnetic order, or give one to a crystal that really has none."], "caution": "Some of these results are doubtful; see the notes after them.", "structure": {"free_layer": {"layer_group_in_its_standard_setting": "p2_1/b11", "cell": {"a": 7.825, "b": 11.077, "gamma": 90.0}, "columns": ["element", "x", "y", "height_Å", "moment_within_its_sphere_μB"], "atoms": [["Cu", 0.6961, 0.1992, -0.375, -0.66], ["Cu", 0.8039, 0.6992, -0.375, 0.66], ["Cu", 0.1961, 0.3008, 0.375, -0.66], ["Cu", 0.3039, 0.8008, 0.375, 0.66], ["C", 0.0281, 0.4619, -3.339, 0.0], ["C", 0.4719, 0.9619, -3.339, 0.0], ["C", 0.5785, 0.0496, -2.797, 0.0], ["C", 0.9215, 0.5496, -2.797, 0.0], ["C", 0.6123, 0.3462, -2.53, 0.0], ["C", 0.8877, 0.8462, -2.53, 0.0], ["C", 0.1175, 0.3882, -2.472, 0.0], ["C", 0.3825, 0.8882, -2.472, 0.0], ["C", 0.0777, 0.113, -0.952, 0.0], ["C", 0.4223, 0.613, -0.952, 0.0], ["C", 0.0044, 0.4911, -0.721, 0.0], ["C", 0.4956, 0.9911, -0.721, 0.0], ["C", 0.5044, 0.0089, 0.721, 0.0], ["C", 0.9956, 0.5089, 0.721, 0.0], ["C", 0.5777, 0.387, 0.952, 0.0], ["C", 0.9223, 0.887, 0.952, 0.0], ["C", 0.6175, 0.1118, 2.472, 0.0], ["C", 0.8825, 0.6118, 2.472, 0.0], ["C", 0.1123, 0.1538, 2.53, 0.0], ["C", 0.3877, 0.6538, 2.53, 0.0], ["C", 0.0785, 0.4504, 2.797, 0.0], ["C", 0.4215, 0.9504, 2.797, 0.0], ["C", 0.5281, 0.0381, 3.339, 0.0], ["C", 0.9719, 0.5381, 3.339, 0.0], ["O", 0.6194, 0.4301, -3.331, -0.01], ["O", 0.8807, 0.9301, -3.331, 0.01], ["O", 0.7404, 0.3033, -1.877, -0.07], ["O", 0.7596, 0.8033, -1.877, 0.07], ["O", 0.223, 0.1647, -0.912, -0.06], ["O", 0.277, 0.6647, -0.912, 0.06], ["O", 0.5443, 0.6414, -0.218, 0.0], ["O", 0.9557, 0.1414, -0.218, 0.0], ["O", 0.0443, 0.8586, 0.218, 0.0], ["O", 0.4557, 0.3586, 0.218, 0.0], ["O", 0.723, 0.3353, 0.912, -0.06], ["O", 0.777, 0.8353, 0.912, 0.06], ["O", 0.2404, 0.1967, 1.877, -0.07], ["O", 0.2596, 0.6967, 1.877, 0.07], ["O", 0.1194, 0.0699, 3.331, -0.01], ["O", 0.3806, 0.5699, 3.331, 0.01], ["N", 0.5863, 0.066, -1.478, -0.04], ["N", 0.9137, 0.566, -1.478, 0.04], ["N", 0.1033, 0.402, -1.148, -0.04], ["N", 0.3967, 0.902, -1.148, 0.04], ["N", 0.6033, 0.098, 1.148, -0.04], ["N", 0.8967, 0.598, 1.148, 0.04], ["N", 0.0863, 0.434, 1.478, -0.04], ["N", 0.4137, 0.934, 1.478, 0.04], ["H", 0.0367, 0.4497, -4.408, 0.0], ["H", 0.4633, 0.9497, -4.408, 0.0], ["H", 0.6561, 0.1086, -3.407, 0.0], ["H", 0.8439, 0.6086, -3.407, 0.0], ["H", 0.1994, 0.3155, -2.808, 0.0], ["H", 0.3006, 0.8155, -2.808, 0.0], ["H", 0.0122, 0.8015, -2.33, 0.0], ["H", 0.4878, 0.3015, -2.33, 0.0], ["H", 0.0628, 0.0402, -1.692, -0.01], ["H", 0.4372, 0.5402, -1.692, 0.01], ["H", 0.5628, 0.4598, 1.692, -0.01], ["H", 0.9373, 0.9597, 1.692, 0.01], ["H", 0.5122, 0.6985, 2.33, 0.0], ["H", 0.9879, 0.1985, 2.33, 0.0], ["H", 0.6994, 0.1845, 2.808, 0.0], ["H", 0.8006, 0.6845, 2.808, 0.0], ["H", 0.1561, 0.3914, 3.407, 0.0], ["H", 0.3439, 0.8914, 3.407, 0.0], ["H", 0.5367, 0.0503, 4.408, 0.0], ["H", 0.9633, 0.5503, 4.408, 0.0]], "relaxed_in": "r²SCAN+rVV10"}, "bulk_crystal": {"cell": {"a": 8.704, "b": 7.976, "c": 11.022, "beta": 115.2}, "sites": [["Cu", "4e", 0.0554, 0.1906, 0.2184], ["C", "4e", 0.091, 0.5105, 0.5227], ["C", "4e", 0.1212, 0.5744, 0.1538], ["C", "4e", 0.3078, 0.636, 0.4941], ["C", "4e", 0.3214, 0.1227, 0.4673], ["C", "4e", 0.3582, 0.0465, 0.178], ["C", "4e", 0.4215, 0.5612, 0.6111], ["O", "4e", 0.0372, 0.0519, 0.6536], ["O", "4e", 0.1049, 0.7174, 0.1976], ["O", "4e", 0.2498, 0.2418, 0.3834], ["O", "4e", 0.4353, 0.1433, 0.5808], ["N", "4e", 0.1405, 0.6094, 0.4496], ["N", "4e", 0.1915, 0.0704, 0.1338], ["H", "4e", 0.2178, 0.5656, 0.1141], ["H", "4e", 0.274, -0.0048, 0.4313], ["H", "4e", 0.3495, 0.7162, 0.4343], ["H", "4e", 0.4401, 0.1117, 0.2683], ["H", "4e", 0.4439, 0.0855, 0.8524]], "relaxed_in": "r²SCAN+rVV10", "starting_structure": "a measured one from the Crystallography Open Database"}}, "values": {"exfoliation_energy_meV_per_Å2": 24.7, "exfoliation_energy_meV_per_atom": 30, "layer_band_gap_eV": 1.64, "layer_gap_is_direct": null, "layer_least_direct_gap_eV": 1.64, "layer_least_direct_gap_at": "Γ", "layer_band_gap_hse06_eV": 3.27, "layer_ionisation_energy_eV": 5.3, "layer_electron_affinity_eV": 3.67, "layer_magnetic_order": "antiferromagnetic", "layer_thickness_between_outermost_nuclei_Å": 8.82, "layer_strain_when_freed_percent": {"least": -1.9, "greatest": 0.5}, "layer_spacing_in_the_crystal_Å": 7.88, "shortest_contact_between_layers_Å": 2.25}, "ground_state": {"method": "r²SCAN+rVV10", "program": "dft", "energy_above_hull_meV_per_atom": 236, "magnetic_order": "antiferromagnetic"}, "notes_on_the_results": {"notes": ["The layer's gap comes out indirect, with its valence top at Γ and its conduction bottom at X, but by under 0.1 eV, too little for the method to settle.", "In HSE06, by the DFT code, at the same positions and without spin–orbit coupling, the layer's gap is 3.27 eV. The crystal's gap in HSE06 is 3.41 eV."]}, "run_times": {"this_property": ["r²SCAN+rVV10 single point, 10 runs (72 atoms, spin-polarised): from 27 s (6 k-points, cell with vacuum) to 39 s (24 k-points) on 16 vCPUs (AMD EPYC), summing to 5.7 min.", "r²SCAN+rVV10 relaxation in a fixed cell, 5 runs (72 atoms, spin-polarised): from 57 s (6 k-points, cell with vacuum, 10 steps) to 3.3 min (24 k-points, 20 steps) on 16 vCPUs (AMD EPYC), summing to 8.5 min.", "r²SCAN+rVV10 single point with band energies, 2 runs (72 atoms, 6 k-points, spin-polarised, cell with vacuum): 1.9 min (bands at 20 k-points) and 3.6 min (bands at 43 k-points) on 16 vCPUs (AMD EPYC).", "HSE06 single point with band energies, 2 runs (72 atoms, spin-polarised): 1.7 min (18 k-points, bands at 2 k-points) and 2.8 min (4 k-points, bands at 1 k-point, cell with vacuum) on 32 vCPUs (AMD EPYC).", "Together these used 7.6 vCPU-hours."]}}